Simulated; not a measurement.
{"formula": "K2CuF8", "space_group": "C2/m", "property": "electric field gradients and quadrupole couplings", "method": {"name": "r²SCAN", "program": "dft", "known_error": "In our tests on 74 crystals, none a known magnet or with a U, 83 quadrupole couplings lay typically 10% from the measured ones, but small ones can be far off, and in four salts with nearly degenerate d orbitals Fe's Mössbauer splittings were mostly 1.6 to 3 times too large."}, "notes": ["The gradients are for atoms at rest. Vzz is the tensor's principal value of largest size. A coupling is the size of eQVzz/h, for the isotope's tabulated quadrupole moment Q (Stone, IAEA, INDC(NDS)-0833, 2021). A site's number counts its element's sites in the structure's order.", "The gradients are those of the magnetic state, whose order, uneven filling of the orbitals or slight distortion can give a site a gradient or an asymmetry that the structure's symmetry forbids. Where it makes a site's atoms differ, the largest is given. An NQR line leaves out the hyperfine field of that order, which would split it.", "The remaining notes are on the crystal's structure and ground state.", "r²SCAN can choose the wrong magnetic order, or give one to a crystal that really has none."], "caution": "The crystal's structure or ground state is in some doubt; see the notes after the results.", "structure": {"cell": {"a": 10.052, "b": 5.389, "c": 6.974, "beta": 116.49}, "sites": [["K", "4i", 0.2475, 0, 0.7241], ["Cu", "2a", 0, 0, 0], ["F", "4i", 0.1562, 0, 0.293], ["F", "4i", 0.4827, 0, 0.39], ["F", "8j", 0.0956, 0.231, 0.9304]], "relaxed_in": "r²SCAN", "starting_structure": "a calculated one from the Alexandria database"}, "values": {"sites": {"K": {"Vzz_1e21_V_per_m2": 1.9, "asymmetry": 0.64, "isotope": "39K", "quadrupole_coupling_size_MHz": 2.77, "highest_NQR_line_MHz": 1.48}, "Cu": {"Vzz_1e21_V_per_m2": -12.4, "asymmetry": 0.01, "Vzz_axis": "towards a neighbouring F", "isotope": "63Cu", "quadrupole_coupling_size_MHz": 66.1, "highest_NQR_line_MHz": 33.1}, "F1": {"Vzz_1e21_V_per_m2": 16.2, "asymmetry": 0.08}, "F2": {"Vzz_1e21_V_per_m2": 61.2, "asymmetry": 0.01}, "F3": {"Vzz_1e21_V_per_m2": 24.3, "asymmetry": 0.01}}}, "ground_state": {"method": "r²SCAN", "program": "dft", "energy_above_hull_meV_per_atom": 46, "magnetic_order": "ferromagnetic", "kind_of_order_is_decided_in_this_method": false}, "notes_on_the_results": {"notes": ["By Löwdin's projections, Cu's d orbitals hold 8.71 electrons, and dxy + dx²−y² − (dxz + dyz)/2 − dz² is −0.35, with z along the axis of Vzz. These counts move charge from anions to cations, so they compare only between sites with like neighbours, and to about 0.03 electron. A positive imbalance makes Vzz more positive, but uneven p orbitals, which aren't counted, often outweigh it.", "The remaining notes are on the crystal's structure and ground state.", "The magnetic order is undecided, since the lowest states are too close to rank with confidence.", "The gap depends on the order: in r²SCAN and on the same k-points, another state, with opposed spins and no net moment, has a gap that is 0.12 eV wider.", "Without a U, the gap in r²SCAN of a compound with moments on an open d shell can be several times too narrow."]}, "run_times": {"this_property": ["r²SCAN single point with electric field gradients (11 atoms, 240 k-points, spin-polarised): 18 s on 16 vCPUs (Intel Xeon).", "r²SCAN single point (11 atoms, 240 k-points, spin-polarised): 22 s on 16 vCPUs (Intel Xeon).", "Together these used 11 vCPU-minutes."]}}